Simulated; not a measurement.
{"title": "CF₃I breaking its C–I bond, on bare GaP(110)", "sort": "an etchant's dissociation", "process": "chemical etching, by neutral molecules or atoms in a vacuum, with no ions, light or solvent", "equation": "the surface + CF₃I(g) → CF₂ (on 1 Ga) + F (on 1 Ga) + I (on 1 P)", "notation": "A star marks an atom that is bound to the rest of the solid, a dot a dangling bond, and (g) one molecule or atom in the gas.", "surface": "bare GaP(110).", "molecules": ["CF₃I, trifluoroiodomethane"], "series": [{"series": "A molecule breaks one of its bonds on a bare surface (the surface: bare GaP(110))", "what_changes": "the etchant", "here": "CF₃I"}, {"series": "A molecule breaks one of its bonds on a bare surface (the etchant: CF₃I)", "what_changes": "the surface and its site", "here": "bare GaP(110)"}], "method": {"slab": "The slab was cut from the bulk crystal, with 5 atomic layers and a bare, relaxed back. The lowest 2 are held. For this record DFT relaxed all but the 24 held atoms of the slab's 60 (Ga₃₀P₃₀), in a periodic cell of 11.53 by 10.87 Å at 90° (1.25 nm²) that is 25 Å high.", "dft": "Plane-wave PAW DFT, with a cutoff of 570 eV (around which the plane waves fade out), a 2×2 mesh of k-points shifted from Γ by 0.5 and 0.5 of a step, Gaussian smearing of 0.01 eV and a dipole correction. Each gas is one molecule in a box, at the same cutoff. Structures were converged on r²SCAN+rVV10's own forces, to 0.03 eV/Å unless a doubt says otherwise, by our optimiser, in which a learned potential only chooses the next point. Each energy is then a single point with a search for lower electronic states, magnetic ones included. The values in HSE06-D3(BJ), rev-vdW-DF2, RPBE and ωB97M-V are such single points on r²SCAN+rVV10's structures, and not those methods' own minima or saddles. RPBE has no dispersion term, so can put a state that dispersion binds, as it does a large adsorbed molecule, far too high.", "search": "Paths were searched with the potential PET-MAD (PET-MAD-S 1.6, learned from r²SCAN without spin), with D3(BJ) added. From 4 choices of reacting atoms it relaxed 102 poses with the bonds half made, tried to climb from 18 of them to saddles, and drove the bonds from 10 other starts, and found 12 paths, repeats included. The choices were of these sorts: with only I drawn to Ga; with I drawn to Ga and C to P; with I drawn to Ga and C to Ga. 5 of the lowest paths were then tried in DFT. The record gives one that runs downhill from the gas if there is one, and otherwise the lowest, preferring those without side reactions. Each saddle has a negative curvature in DFT, and was followed down on both sides. A lower path, or another reaction altogether, may exist. Any barrier between the gas and the path's start wasn't searched for in DFT. Beside those counts, a second search from 40 new starts, with another learned potential, offered DFT no further path. The lowest product was sought from poses of the whole gas, and then by 422 relaxations in another learned potential, with the fragments set down at random sites or as in like cases' products. DFT relaxed 2 of the forms that those searches gave. The times that are listed leave out those searches' runs on the potentials.", "zero_point_terms": "They are harmonic, from the vibrations of 13 atoms at and around the reacting bonds, with all the others held.", "warnings": "The optimiser's points go through the program's interface for dynamics, which can warn of a trajectory's energy whenever the search jumps to an unrelated structure. A real change of electronic state at a given structure shows against its single point, and is then listed as a doubt."}, "known_errors": ["This sort of step hasn't been checked against measurements. Where 17 saddles from the same search were set against experiments, mostly for small molecules on silicon and metals, r²SCAN+rVV10's energy from the gas was off by 0.38 eV on average (70% of their mean size), and too low in 16.", "In a random 44 steps with a whole barrier, a harder search from another seed moved that by a mean 0.04 eV (3%), and lowered no highest saddle by over 0.05 eV, but in two it found only a barrier 0.3 or 0.5 eV (5 or 48%) higher. Of eight with a partial or stray path, it lowered one by 1.05 eV (75% of those barriers' mean). Of 11 with no barrier, it gave a saddle in one. ", "Energies are electronic ones, extrapolated to no smearing, with no zero-point, thermal or entropy terms and no spin–orbit coupling. They hold for this slab and coverage, and the slab's size wasn't varied for this case.", "The usual search tries only some starts, at nearby pairs of sites, so for a dissociation it can miss a much easier route, such as an attack from another side or by a farther atom."], "doubts": ["Some of these results are doubtful; see the notes after them."], "reacting_bonds": {"mechanism_searched": "One C–I bond parts. The halves were drawn towards open atoms of the surface, but are free to end anywhere, or to part further.", "site_and_mechanism": "with I drawn to Ga and C to Ga", "bonds_to_break": ["I65–C61"], "pairs_that_the_search_drew_together": ["Ga49–I65", "Ga51–C61"]}, "outcome": "One saddle was found on the path. The lowest product found with no other bond of the gas parted is CF₃ (on 1 P) + I (on 1 Ga).", "values": [{"quantity": "barrier", "definition": "The energy of the saddle less that of the path's start.", "eV": {"r²SCAN+rVV10": 1.32, "HSE06-D3(BJ)": 1.55, "rev-vdW-DF2": 1.19, "RPBE": 1.45, "ωB97M-V": 1.59}, "agreement": "The slab's 4 methods with dispersion span 0.40 eV, or 30% of r²SCAN+rVV10's value.", "zero_point_term_to_add_eV": {"r²SCAN+rVV10": -0.08}}, {"quantity": "saddle's energy from the gas", "definition": "The energy of the saddle less that of the reactants apart. It's negative where the saddle lies below the gas's level.", "eV": {"r²SCAN+rVV10": 0.68, "HSE06-D3(BJ)": 0.8, "rev-vdW-DF2": 0.61, "RPBE": 1.49, "ωB97M-V": 1.02}, "agreement": "The slab's 4 methods with dispersion agree on the sign, and span 0.41 eV, or 60% of r²SCAN+rVV10's value. RPBE, without dispersion, has the same sign as r²SCAN+rVV10.", "zero_point_term_to_add_eV": {"r²SCAN+rVV10": -0.07}}, {"quantity": "reverse barrier", "definition": "The energy of the saddle less that of the path's end.", "eV": {"r²SCAN+rVV10": 1.21, "HSE06-D3(BJ)": 1.25, "rev-vdW-DF2": 1.01, "RPBE": 1.03, "ωB97M-V": 1.43}, "agreement": "The slab's 4 methods with dispersion span 0.42 eV, or 35% of r²SCAN+rVV10's value.", "zero_point_term_to_add_eV": {"r²SCAN+rVV10": -0.03}}, {"quantity": "largest rise", "definition": "Each method's own largest rise from one state to a later one, between the reactants and the products, among the states that it calculated. In r²SCAN+rVV10 it's from the path's start to the saddle.", "eV": {"r²SCAN+rVV10": 1.32, "HSE06-D3(BJ)": 1.55, "rev-vdW-DF2": 1.19, "RPBE": 1.49, "ωB97M-V": 1.59}, "agreement": "The slab's 4 methods with dispersion span 0.40 eV, or 30% of r²SCAN+rVV10's value.", "zero_point_term_to_add_eV": {"r²SCAN+rVV10": -0.08}}, {"quantity": "adsorption energy", "definition": "The energy of the path's start less that of the reactants apart. It's negative where the gas binds, before it reacts. Only places near the reacting sites were searched.", "eV": {"r²SCAN+rVV10": -0.64, "HSE06-D3(BJ)": -0.75, "rev-vdW-DF2": -0.58, "RPBE": 0.04, "ωB97M-V": -0.57}, "agreement": "The slab's 4 methods with dispersion agree on the sign, and span 0.18 eV, or 28% of r²SCAN+rVV10's value. RPBE, without dispersion, has the opposite sign to r²SCAN+rVV10.", "zero_point_term_to_add_eV": {"r²SCAN+rVV10": 0.01}}, {"quantity": "reaction energy", "definition": "The energy of the path's end less that of the reactants apart. It's negative where the step releases energy. The product is the minimum in which this path ends, and may not be the lowest.", "eV": {"r²SCAN+rVV10": -0.53, "HSE06-D3(BJ)": -0.45, "rev-vdW-DF2": -0.39, "RPBE": 0.46, "ωB97M-V": -0.41}, "agreement": "The slab's 4 methods with dispersion agree on the sign, and span 0.14 eV, or 26% of r²SCAN+rVV10's value. RPBE, without dispersion, has the opposite sign to r²SCAN+rVV10.", "zero_point_term_to_add_eV": {"r²SCAN+rVV10": -0.04}}, {"quantity": "reaction energy to the lowest product found", "definition": "The energy of the same bond's splitting, to the lowest product of a separate search over sites and conformers, which a learned potential proposed and DFT relaxed. No path to that product was calculated. This case's series take this value. In it C61 is bonded to F64, F63, F62 and P55; I65 is bonded to Ga49.", "eV": {"r²SCAN+rVV10": -2.16, "HSE06-D3(BJ)": -2.29, "rev-vdW-DF2": -1.92, "RPBE": -1.06, "ωB97M-V": -2.25}, "agreement": "The slab's 4 methods with dispersion agree on the sign, and span 0.37 eV, or 17% of r²SCAN+rVV10's value. RPBE, without dispersion, has the same sign as r²SCAN+rVV10."}], "rate_constants": {"about": "log₁₀ of rates in s⁻¹ over one saddle at one site, by harmonic transition-state theory. Each takes its method's energies, and r²SCAN+rVV10's quantum vibrations of the atoms that the zero-point terms cover, with those under 50 cm⁻¹ raised to that. The spread is that of the methods with dispersion. It isn't the whole error, since tunnelling, other paths, anharmonic motion and the other atoms' entropy are left out. None is given where a barrier is too low for the theory, or from a molecule that the method binds by under 3kT. They haven't been checked against measurements, and aren't rates of growth or etching.", "tables": [{"of": "From the gas over the saddle. It's for a free site and an ideal gas at 1 Torr, and holds while adsorbed molecules mostly desorb again. None is given where they would mostly fill the site.", "rates": [{"celsius": 25, "log10_per_second": {"r²SCAN+rVV10": -10.0, "HSE06-D3(BJ)": null, "rev-vdW-DF2": -8.8, "RPBE": -23.6, "ωB97M-V": -15.6}}, {"celsius": 250, "log10_per_second": {"r²SCAN+rVV10": -4.8, "HSE06-D3(BJ)": -6.0, "rev-vdW-DF2": -4.2, "RPBE": -12.6, "ωB97M-V": -8.1}, "spread_in_decades": 3.9}, {"celsius": 600, "log10_per_second": {"r²SCAN+rVV10": -1.9, "HSE06-D3(BJ)": -2.6, "rev-vdW-DF2": -1.5, "RPBE": -6.5, "ωB97M-V": -3.8}, "spread_in_decades": 2.3}]}, {"of": "From the path's start over the saddle. The molecule can desorb instead, so this doesn't rank gases by how readily they react.", "rates": [{"celsius": 25, "log10_per_second": {"r²SCAN+rVV10": -8.6, "HSE06-D3(BJ)": -12.5, "rev-vdW-DF2": -6.5, "RPBE": null, "ωB97M-V": -13.1}, "spread_in_decades": 6.6}, {"celsius": 250, "log10_per_second": {"r²SCAN+rVV10": 0.6, "HSE06-D3(BJ)": -1.6, "rev-vdW-DF2": 1.9, "RPBE": null, "ωB97M-V": -1.9}, "spread_in_decades": 3.8}, {"celsius": 600, "log10_per_second": {"r²SCAN+rVV10": 5.6, "HSE06-D3(BJ)": 4.3, "rev-vdW-DF2": 6.4, "RPBE": null, "ωB97M-V": 4.1}, "spread_in_decades": 2.3}]}, {"of": "Backwards from the path's end over the saddle.", "rates": [{"celsius": 25, "log10_per_second": {"r²SCAN+rVV10": -7.8, "HSE06-D3(BJ)": -8.5, "rev-vdW-DF2": -4.3, "RPBE": -4.7, "ωB97M-V": -11.5}, "spread_in_decades": 7.2}, {"celsius": 250, "log10_per_second": {"r²SCAN+rVV10": 0.9, "HSE06-D3(BJ)": 0.5, "rev-vdW-DF2": 2.9, "RPBE": 2.6, "ωB97M-V": -1.2}, "spread_in_decades": 4.1}, {"celsius": 600, "log10_per_second": {"r²SCAN+rVV10": 5.5, "HSE06-D3(BJ)": 5.3, "rev-vdW-DF2": 6.7, "RPBE": 6.6, "ωB97M-V": 4.3}, "spread_in_decades": 2.4}]}]}, "states": {"about": "All of these are r²SCAN+rVV10's, unless a key names another method. An atom's number is its place in the cell, and a bonded neighbour is any atom within about 1.3 times the sum of the covalent radii, which at a saddle can be a mere contact. Energies count from the surface before the step, with any arriving gas far away. An imaginary wavenumber is from DFT's curvature along a direction that the optimiser's model gave, so its size is a lower limit. A slab's gap and edges are those of the whole thin slab at its k-points, surface states and underside included, so they aren't the material's own. Those points omit Γ, so they can overstate even the slab's gap, and serve only to compare states. Where a molecule has no bound empty level, its LUMO is a state of its box. The dipole is the whole cell's, and is positive where its positive end is on top.", "in_order": [{"state": "the surface before the step", "is": "a minimum", "bonded_neighbours_Å": {"Ga49": "P59 2.31, P55 2.31, P43 2.32", "Ga51": "P55 2.31, P57 2.31, P45 2.32"}, "bader_charges_e": {"Ga49": 0.84, "Ga51": 0.84}, "gap_eV": {"r²SCAN+rVV10": 1.84, "HSE06-D3(BJ)": 2.26}, "band_edges_from_the_vacuum_eV": {"r²SCAN+rVV10": {"highest_filled": -5.87, "lowest_empty": -4.03}, "HSE06-D3(BJ)": {"highest_filled": -6.09, "lowest_empty": -3.83}}, "dipole_e_Å": 0.0}, {"state": "the arriving gas", "is": "a molecule of CIF₃", "lengths_Å": {"I65–C61": 2.16}, "bonded_neighbours_Å": {"C61": "F64 1.33, F63 1.33, F62 1.33, I65 2.16", "I65": "C61 2.16"}, "bader_charges_e": {"C61": 1.86, "I65": 0.13}, "homo_lumo_gap_eV": {"r²SCAN+rVV10": 4.68, "HSE06-D3(BJ)": 5.56}}, {"state": "the path's start", "is": "a minimum", "energy_eV": -0.64, "lengths_Å": {"I65–C61": 2.21, "Ga49–I65": 3.06, "Ga51–C61": 5.16}, "bonded_neighbours_Å": {"Ga49": "P59 2.33, P43 2.33, P55 2.34, I65 3.06", "Ga51": "P55 2.31, P57 2.31, P45 2.32", "C61": "F63 1.33, F62 1.33, F64 1.33, I65 2.21", "I65": "C61 2.21, Ga49 3.06"}, "bader_charges_e": {"Ga49": 0.86, "Ga51": 0.84, "C61": 1.85, "I65": 0.14, "sum over the atoms from the gas": -0.01}, "gap_eV": {"r²SCAN+rVV10": 1.84, "HSE06-D3(BJ)": 2.26}, "dipole_e_Å": 0.09}, {"state": "the saddle", "is": "a saddle", "energy_eV": 0.68, "lengths_Å": {"I65–C61": 2.68, "Ga49–I65": 3.2, "Ga51–C61": 3.52}, "imaginary_wavenumber_per_cm": 127, "bonded_neighbours_Å": {"Ga49": "P55 2.31, P59 2.32, P43 2.33, I65 3.20", "Ga51": "F62 1.93, P55 2.33, P45 2.38, P57 2.38", "C61": "F64 1.30, F63 1.30", "I65": "P60 2.66, Ga49 3.20"}, "bader_charges_e": {"Ga49": 0.85, "Ga51": 1.12, "C61": 1.47, "I65": 0.04, "sum over the atoms from the gas": -0.54}, "gap_eV": {"r²SCAN+rVV10": 1.35, "HSE06-D3(BJ)": 1.82}, "dipole_e_Å": 0.04, "other_bonds_since_the_reactants": "Ga51–F62 and P60–I65 formed, and C61–F62 parted"}, {"state": "the path's end", "is": "a minimum", "energy_eV": -0.53, "lengths_Å": {"I65–C61": 3.38, "Ga49–I65": 4.16, "Ga51–C61": 3.91}, "bonded_neighbours_Å": {"Ga49": "C61 2.05, P59 2.33, P43 2.36, P55 2.37", "Ga51": "F62 1.79, P57 2.36, P55 2.37, P45 2.40", "C61": "F64 1.28, F63 1.30, Ga49 2.05", "I65": "P60 2.45"}, "bader_charges_e": {"Ga49": 0.96, "Ga51": 1.21, "C61": 1.27, "I65": -0.11, "sum over the atoms from the gas": -0.94}, "gap_eV": {"r²SCAN+rVV10": 1.55, "HSE06-D3(BJ)": 2.09}, "dipole_e_Å": 0.05, "other_bonds_since_the_reactants": "Ga49–C61, Ga51–F62 and P60–I65 formed, and C61–F62 parted"}]}, "structures": {"about": "Positions in Å of the reacting groups and the atoms that hold them, with the vacuum along +z. The minima and saddles are r²SCAN+rVV10's. The slab is periodic in its plane, so two bonded atoms may be printed a cell apart.", "the path's start": "P43 3.85 -1.36 11.97; P45 7.69 -1.38 11.98; Ga49 3.80 0.28 13.63; Ga51 7.67 0.37 13.51; P55 5.74 1.49 14.11; P57 9.60 1.51 14.09; P59 1.90 1.54 14.08; P60 1.96 -3.95 14.05; C61 4.27 -0.18 17.35; F62 5.59 -0.23 17.18; F63 3.86 1.06 17.13; F64 3.99 -0.52 18.61; I65 3.27 -1.60 15.98", "the saddle": "P43 3.88 -1.35 11.92; P45 7.68 -1.34 12.02; Ga49 3.78 0.31 13.57; Ga51 7.52 0.19 13.84; P55 5.66 1.57 14.07; P57 9.52 1.45 14.16; P59 1.87 1.51 14.10; P60 2.06 -4.00 13.92; C61 5.57 -1.15 16.45; F62 7.07 -0.99 15.30; F63 5.68 0.00 17.04; F64 6.13 -2.04 17.20; I65 3.32 -2.23 15.46", "the path's end": "P43 3.87 -1.34 12.02; P45 7.69 -1.32 12.02; Ga49 3.84 0.29 13.73; Ga51 7.71 0.17 13.89; P55 5.81 1.57 14.10; P57 9.62 1.55 14.11; P59 1.93 1.57 14.09; P60 1.90 -4.20 13.75; C61 4.25 -0.46 15.60; F62 7.73 -1.02 15.22; F63 3.85 0.19 16.65; F64 5.13 -1.31 15.95; I65 1.71 -2.70 15.68"}, "notes_on_the_results": {"doubts": ["By the path's end, C61–F62 parted too. The search didn't ask for that, and the energies include it."]}, "run_times": ["search for the step's paths with the learned potential PET-MAD and D3(BJ) (65 atoms): 964 s on 16 vCPUs (Intel Xeon).", "starts for a second search with the learned potential PET-MAD and D3(BJ) (65 atoms): 151 s on 8 vCPUs (AMD EPYC).", "searches for saddles and their ends with a learned potential, and not DFT (65 atoms): 50 s on one shared H100.", "r²SCAN+rVV10 relaxation, with the learned potential PET-MAD choosing the steps, 6 runs (60 to 65 atoms): 58 to 147 s each on 16 vCPUs (AMD EPYC 9755, Intel Xeon, Intel Xeon 6975P-C).", "r²SCAN+rVV10 single point, with a search for lower electronic states, 9 runs (60 to 65 atoms): 89 to 253 s each on 16 vCPUs (AMD EPYC, AMD EPYC 9755, Intel Xeon, Intel Xeon 6975P-C).", "r²SCAN+rVV10 relaxation of a molecule in the DFT code, with the learned potential PET-MAD choosing the steps (5 atoms): 33 s on 8 vCPUs (Intel Xeon).", "r²SCAN+rVV10 single point of a molecule in the DFT code, with a search for lower electronic states (5 atoms): 36 s on 8 vCPUs (Intel Xeon).", "r²SCAN+rVV10 search for saddles and their ends in the DFT code, with the learned potential PET-MAD choosing the steps (65 atoms): 1,926 s on 16 vCPUs (Intel Xeon).", "rev-vdW-DF2 single point, with a search for lower electronic states, 2 runs (60 to 65 atoms): 130 to 171 s each on 16 vCPUs (AMD EPYC 9755, Intel Xeon).", "RPBE single point, with a search for lower electronic states, 2 runs (60 to 65 atoms): 47 to 88 s each on 16 vCPUs (AMD EPYC, Intel Xeon 6975P-C).", "HSE06-D3(BJ) single point, with a search for lower electronic states, 2 runs (60 to 65 atoms): 18 to 22 s each on one H100.", "ωB97M-V single point, with a search for lower electronic states, 2 runs (60 to 65 atoms): 47 to 53 s each on one H100.", "rev-vdW-DF2 single point of a molecule in the DFT code, with a search for lower electronic states (5 atoms): 27 s on 8 vCPUs (AMD EPYC).", "RPBE single point of a molecule in the DFT code, with a search for lower electronic states (5 atoms): 19 s on 8 vCPUs (AMD EPYC).", "HSE06-D3(BJ) single point of a molecule in the DFT code, with a search for lower electronic states (5 atoms): 36 s on 8 vCPUs (AMD EPYC).", "ωB97M-V single point of a molecule in the DFT code, with a search for lower electronic states (5 atoms): 77 s on 8 vCPUs (AMD EPYC).", "rev-vdW-DF2 single points on 3 structures in the DFT code, with a search for lower electronic states (65 atoms): 276 s on 16 vCPUs (Intel Xeon).", "RPBE single points on 3 structures in the DFT code, with a search for lower electronic states (65 atoms): 378 s on 16 vCPUs (Intel Xeon).", "HSE06-D3(BJ) single points on 3 structures in the DFT code, with a search for lower electronic states (65 atoms): 1,910 s on 16 vCPUs (AMD EPYC).", "ωB97M-V single points on 3 structures in the DFT code, with a search for lower electronic states (65 atoms): 10,807 s on 16 vCPUs (Intel Xeon).", "r²SCAN+rVV10 force constants by finite differences in the DFT code, 4 runs (60 to 65 atoms): 1,020 to 2,181 s each on 16 vCPUs (AMD EPYC 9755, Intel Xeon 6975P-C).", "r²SCAN+rVV10 force constants by finite differences in the DFT code (5 atoms): 164 s on 8 vCPUs (AMD EPYC)."]}